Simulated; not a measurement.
{"material": "amorphous Al₀.₇Ga₀.₃O₁.₅ on Ge", "family": "amorphous insulators on silicon, germanium and other cubic channels", "design": {"channel": "Ge", "host": "Al", "guest": "Ga", "share": 0.3, "nitrogen": 0}, "what": "one periodic stack of amorphous Al₀.₇Ga₀.₃O₁.₅ and Ge(001), with two interfaces", "formula": "Al42Ga18Ge88O106", "method": "A stack is periodic, with two abrupt interfaces on Ge(001), and has no native oxide, interlayer, hydrogen or fixed charge. The insulator has just enough extra anions to take the electrons of the faces' cut bonds. The insulator was melted and quenched between the faces by the learned potential PET-MAD, with every mass set to 25 u, under restraints that keep the channel whole, its back bonds free of anions, the anions apart and the film unpolarised. Then r²SCAN relaxed it for up to about eight steps at one k-point, with the channel's inner planes held, and lined up the two sides by the potentials at their atoms. The insulator's edges are medians over 6 cells of the glass alone, which PET-MAD quenched and r²SCAN relaxed. They are from PBE0 with 1/ε∞ of exact exchange, in one snapshot of PET-MAD's zero-point and 300 K vibrations. The channel's edges are HSE06's at r²SCAN's lattice, with the valence edge raised as spin–orbit coupling raises r²SCAN's. The code is our DFT code, but for the channel's lattice and spin–orbit shift and the glass's ε∞, which are VASP's.", "check_against_measurements": {"summary": "This method failed its check, against internal photoemission from one group on 12 channels and photoemission from seven groups on silicon. Between channels, a change in the insulator's conduction edge over the channel's valence edge was 0.68 eV off (root mean square), where 0.5 was allowed and predicting no change gives 0.70. A change of insulator was 0.69 eV off for electrons, against 0.64, and 0.87 for holes, against 0.92. Without silica, both were about twice as far off as predicting no change. Against internal photoemission, the conduction edges of insulators other than silica lay 0.5 eV too low on silicon, on average, and 0.5 eV too high on germanium. Barriers for holes were 0.7 eV too high on average, and Al₂O₃'s and HfO₂'s on silicon 0.9 to 2.3 eV too high. Nine of the alloy channels weren't compared, SiGe among them. The channel's gap, which the barrier for electrons subtracts, is unchecked, as are the density, the permittivity and the bonds.", "properties": {}}, "caveats": ["The potential feels no long-range field, and it sets where the ions near the interface end up, and so the interface's dipole. Melting eight pairs again in r²SCAN moved their mean barriers by up to 0.7 eV, and the standard errors leave that out.", "A stack has a gap if r²SCAN gives it over 0.3 eV at its one k-point. The others are averaged in, and the mean is unsound if they are the majority.", "By our own rule, a cell is partly crystallised if its cations' strongest Bragg peak is over half a perfect crystal's. Glassy ones have 0.15 to 0.4 of it, and some lie between.", "The hybrid's gaps of these glasses can miss those of real films by about 2 eV either way. Silica's is 9.9 eV against a measured 8.9 (Afanas'ev and Stesmans, 2000)."], "against_photoemission": "This very pair wasn't compared. In the check's Al₂O₃ on Ge, the insulator's conduction edge over the channel's valence edge is 0.58 eV above one group's measured value, and the barrier for holes is 0.48 eV above what follows from that group's gap of the insulator. This design may miss by another amount.", "this_stack": {"electron_barrier_ev": 1.869, "hole_barrier_ev": 3.723, "r2scan_gap_at_one_k_point_ev": 0.862}, "mean_of_all_stacks": {"electron_barrier_ev": 1.728, "hole_barrier_ev": 3.863, "percent_with_a_gap": 100.0}, "partly_crystallised": false, "strongest_bragg_peak_of_the_cations": 0.183, "mean_atom_of_the_channel_faces": {"bonds_to_insulator_anions": 2.0, "bonds_to_insulator_cations": 0.188, "bonds_along_the_face": 0.0, "share_with_under_four_bonds": 0.0}, "largest_force_left_ev_angstrom": 0.066, "quench_ps": 14.4, "structure_from_learned_potential": {"lattice_angstrom": [[11.361, 0.0, 0.0], [0.0, 11.361, 0.0], [0.0, 0.0, 31.36]], "sites_fractional": [["Ge", 0.0409, 0.0248, 0.4498], ["Ge", 0.248, 0.2302, 0.4534], ["Ge", 0.017, 0.5331, 0.46], ["Ge", 0.2414, 0.7364, 0.4522], ["Ge", 0.5161, 0.0256, 0.4493], ["Ge", 0.7194, 0.2379, 0.4549], ["Ge", 0.5313, 0.5242, 0.4532], ["Ge", 0.7406, 0.741, 0.4536], ["Ge", 0.1284, 0.3809, 0.4148], ["Ge", 0.3794, 0.1311, 0.4037], ["Ge", 0.1391, 0.8805, 0.4051], ["Ge", 0.3785, 0.6217, 0.4088], ["Ge", 0.6256, 0.3779, 0.4062], ["Ge", 0.8773, 0.131, 0.4133], ["Ge", 0.6276, 0.8788, 0.4086], ["Ge", 0.8822, 0.6325, 0.4092], ["Ge", 0.0009, 0.2567, 0.3664], ["Ge", 0.2583, 0.0037, 0.3602], ["Ge", 0.0051, 0.7554, 0.3629], ["Ge", 0.2508, 0.4979, 0.3644], ["Ge", 0.5028, 0.2563, 0.3608], ["Ge", 0.756, 0.0035, 0.3646], ["Ge", 0.5008, 0.7522, 0.3637], ["Ge", 0.7563, 0.5032, 0.3636], ["Ge", 0.125, 0.125, 0.317], ["Ge", 0.375, 0.375, 0.317], ["Ge", 0.125, 0.625, 0.317], ["Ge", 0.375, 0.875, 0.317], ["Ge", 0.625, 0.125, 0.317], ["Ge", 0.875, 0.375, 0.317], ["Ge", 0.625, 0.625, 0.317], ["Ge", 0.875, 0.875, 0.317], ["Ge", 0.0, 0.0, 0.2717], ["Ge", 0.25, 0.25, 0.2717], ["Ge", 0.0, 0.5, 0.2717], ["Ge", 0.25, 0.75, 0.2717], ["Ge", 0.5, 0.0, 0.2717], ["Ge", 0.75, 0.25, 0.2717], ["Ge", 0.5, 0.5, 0.2717], ["Ge", 0.75, 0.75, 0.2717], ["Ge", 0.125, 0.375, 0.2264], ["Ge", 0.375, 0.125, 0.2264], ["Ge", 0.125, 0.875, 0.2264], ["Ge", 0.375, 0.625, 0.2264], ["Ge", 0.625, 0.375, 0.2264], ["Ge", 0.875, 0.125, 0.2264], ["Ge", 0.625, 0.875, 0.2264], ["Ge", 0.875, 0.625, 0.2264], ["Ge", 0.0, 0.25, 0.1811], ["Ge", 0.25, 0.0, 0.1811], ["Ge", 0.0, 0.75, 0.1811], ["Ge", 0.25, 0.5, 0.1811], ["Ge", 0.5, 0.25, 0.1811], ["Ge", 0.75, 0.0, 0.1811], ["Ge", 0.5, 0.75, 0.1811], ["Ge", 0.75, 0.5, 0.1811], ["Ge", 0.125, 0.125, 0.1359], ["Ge", 0.375, 0.375, 0.1359], ["Ge", 0.125, 0.625, 0.1359], ["Ge", 0.375, 0.875, 0.1359], ["Ge", 0.625, 0.125, 0.1359], ["Ge", 0.875, 0.375, 0.1359], ["Ge", 0.625, 0.625, 0.1359], ["Ge", 0.875, 0.875, 0.1359], ["Ge", 0.0011, 0.0028, 0.0906], ["Ge", 0.2585, 0.245, 0.0866], ["Ge", 0.0012, 0.4956, 0.0906], ["Ge", 0.2575, 0.7497, 0.0908], ["Ge", 0.5001, 0.0023, 0.0871], ["Ge", 0.7526, 0.2502, 0.0892], ["Ge", 0.4973, 0.4993, 0.0894], ["Ge", 0.7573, 0.7439, 0.0927], ["Ge", 0.1292, 0.3769, 0.0448], ["Ge", 0.392, 0.1328, 0.034], ["Ge", 0.134, 0.8791, 0.0486], ["Ge", 0.3825, 0.6321, 0.0425], ["Ge", 0.6196, 0.3702, 0.0452], ["Ge", 0.8902, 0.1362, 0.0439], ["Ge", 0.6379, 0.8697, 0.0496], ["Ge", 0.8735, 0.6165, 0.0465], ["Ge", 0.0268, 0.2473, 0.9933], ["Ge", 0.2361, 0.012, 0.9961], ["Ge", 0.0125, 0.7428, 0.0101], ["Ge", 0.2281, 0.5288, 0.002], ["Ge", 0.5096, 0.283, 0.9838], ["Ge", 0.7463, 0.0158, 0.0077], ["Ge", 0.5418, 0.732, 0.0017], ["Ge", 0.7327, 0.504, 0.0021], ["O", 0.775, 0.1963, 0.5873], ["O", 0.1778, 0.5948, 0.5777], ["O", 0.8303, 0.8356, 0.6833], ["O", 0.1173, 0.8067, 0.7527], ["Al", 0.6781, 0.114, 0.9319], ["Al", 0.9178, 0.8686, 0.5242], ["O", 0.6727, 0.8155, 0.6063], ["Al", 0.339, 0.4187, 0.9141], ["Al", 0.8327, 0.9467, 0.7841], ["O", 0.1398, 0.1291, 0.4724], ["O", 0.9099, 0.6324, 0.7368], ["O", 0.253, 0.2831, 0.908], ["O", 0.7959, 0.0048, 0.952], ["O", 0.5695, 0.5378, 0.8262], ["Ga", 0.7295, 0.5001, 0.83], ["Al", 0.198, 0.2246, 0.7763], ["Al", 0.5628, 0.0657, 0.681], ["O", 0.5923, 0.2598, 0.934], ["O", 0.4009, 0.5691, 0.8935], ["O", 0.4681, 0.0087, 0.7246], ["Ga", 0.634, 0.7576, 0.7506], ["Al", 0.3944, 0.8077, 0.8108], ["Al", 0.5729, 0.2916, 0.6659], ["Ga", 0.0694, 0.6392, 0.5399], ["Al", 0.2724, 0.9365, 0.884], ["Al", 0.9047, 0.7027, 0.6858], ["Al", 0.8978, 0.0869, 0.584], ["Al", 0.4287, 0.8389, 0.5197], ["Al", 0.7942, 0.3483, 0.6013], ["O", 0.9144, 0.1571, 0.8429], ["Ga", 0.0528, 0.7917, 0.8663], ["Al", 0.0036, 0.0257, 0.8532], ["O", 0.3534, 0.1662, 0.7975], ["O", 0.4228, 0.341, 0.8652], ["O", 0.832, 0.0394, 0.739], ["Al", 0.3165, 0.2294, 0.8538], ["O", 0.0296, 0.7159, 0.8173], ["Al", 0.0274, 0.1466, 0.7244], ["O", 0.9623, 0.8443, 0.9736], ["O", 0.0352, 0.0126, 0.6928], ["O", 0.7482, 0.0107, 0.8263], ["O", 0.7033, 0.0076, 0.6675], ["O", 0.4022, 0.8387, 0.5767], ["Ga", 0.18, 0.7716, 0.6993], ["O", 0.5509, 0.1681, 0.6333], ["O", 0.1803, 0.5303, 0.8754], ["Al", 0.3746, 0.2474, 0.5487], ["O", 0.6993, 0.3524, 0.8539], ["Al", 0.1822, 0.1142, 0.5941], ["Al", 0.1519, 0.6631, 0.7792], ["O", 0.4912, 0.7183, 0.7772], ["Al", 0.6197, 0.1626, 0.5834], ["Al", 0.9167, 0.3163, 0.8], ["O", 0.3457, 0.7245, 0.6779], ["O", 0.2712, 0.3195, 0.5816], ["Al", 0.1059, 0.5954, 0.9242], ["O", 0.8859, 0.1718, 0.6854], ["Ga", 0.772, 0.2002, 0.7298], ["O", 0.026, 0.2541, 0.7679], ["Ga", 0.3137, 0.5728, 0.694], ["O", 0.2995, 0.9147, 0.7843], ["O", 0.1674, 0.7324, 0.9027], ["O", 0.5052, 0.4735, 0.5053], ["Ga", 0.9454, 0.3243, 0.6722], ["Al", 0.7072, 0.3614, 0.9136], ["O", 0.9683, 0.3634, 0.8538], ["O", 0.6314, 0.1053, 0.9874], ["Ga", 0.6851, 0.8959, 0.5528], ["Al", 0.8708, 0.8803, 0.9326], ["O", 0.956, 0.6236, 0.9144], ["O", 0.0627, 0.1206, 0.8949], ["O", 0.1448, 0.9308, 0.8487], ["Al", 0.2852, 0.6623, 0.87], ["O", 0.796, 0.7942, 0.5033], ["O", 0.9832, 0.9644, 0.8], ["O", 0.122, 0.652, 0.4775], ["O", 0.4968, 0.9424, 0.8115], ["O", 0.317, 0.7562, 0.4993], ["O", 0.7815, 0.2431, 0.7863], ["O", 0.2713, 0.3069, 0.7366], ["O", 0.5738, 0.7846, 0.5312], ["Ga", 0.4323, 0.9925, 0.5936], ["Al", 0.9315, 0.6061, 0.7964], ["O", 0.7612, 0.8157, 0.7745], ["Ga", 0.6256, 0.3984, 0.5315], ["Ga", 0.2265, 0.4609, 0.5983], ["O", 0.6235, 0.1221, 0.4724], ["O", 0.5774, 0.7479, 0.8709], ["Al", 0.4196, 0.8674, 0.6908], ["O", 0.5333, 0.2717, 0.5565], ["Al", 0.8105, 0.6393, 0.8978], ["Ga", 0.5464, 0.315, 0.8299], ["O", 0.9436, 0.903, 0.8846], ["O", 0.9987, 0.781, 0.5625], ["O", 0.5772, 0.8058, 0.6972], ["O", 0.9902, 0.2994, 0.9436], ["O", 0.224, 0.4982, 0.9472], ["O", 0.6554, 0.5863, 0.7449], ["Al", 0.8683, 0.0012, 0.6818], ["O", 0.6773, 0.3839, 0.6429], ["O", 0.109, 0.6365, 0.9845], ["Ga", 0.2488, 0.2957, 0.6767], ["O", 0.4111, 0.5138, 0.7346], ["O", 0.1995, 0.3016, 0.825], ["O", 0.2415, 0.9804, 0.9398], ["O", 0.7416, 0.3197, 0.5017], ["O", 0.5962, 0.1615, 0.8391], ["Al", 0.6863, 0.5376, 0.6264], ["O", 0.3299, 0.1023, 0.5697], ["O", 0.4379, 0.97, 0.4924], ["O", 0.2651, 0.9151, 0.694], ["O", 0.4329, 0.3241, 0.6833], ["O", 0.2518, 0.4563, 0.6562], ["Al", 0.1761, 0.0158, 0.6695], ["O", 0.4187, 0.3943, 0.9637], ["O", 0.91, 0.9763, 0.6241], ["O", 0.8254, 0.6271, 0.8411], ["O", 0.7604, 0.7759, 0.9217], ["O", 0.0391, 0.1407, 0.5765], ["O", 0.1547, 0.0838, 0.7562], ["Al", 0.5471, 0.6019, 0.8776], ["Al", 0.5195, 0.5564, 0.7724], ["Ga", 0.532, 0.7362, 0.5891], ["O", 0.2811, 0.6783, 0.8125], ["O", 0.5157, 0.8165, 0.9568], ["O", 0.8438, 0.4647, 0.7881], ["Al", 0.1391, 0.9381, 0.7822], ["O", 0.8286, 0.9805, 0.5474], ["O", 0.1836, 0.6187, 0.7241], ["Al", 0.4164, 0.3573, 0.7378], ["Al", 0.6115, 0.8342, 0.9137], ["O", 0.5507, 0.6013, 0.6163], ["Ga", 0.029, 0.863, 0.6154], ["O", 0.0873, 0.2679, 0.6888], ["O", 0.6513, 0.6188, 0.4658], ["Al", 0.9524, 0.2376, 0.8926], ["O", 0.7248, 0.4658, 0.5732], ["O", 0.6839, 0.5349, 0.8988], ["O", 0.7867, 0.2105, 0.904], ["O", 0.6351, 0.6165, 0.9831], ["O", 0.3555, 0.8155, 0.8676], ["O", 0.0718, 0.522, 0.7913], ["Al", 0.6885, 0.8553, 0.6609], ["O", 0.7943, 0.5989, 0.6633], ["O", 0.9303, 0.382, 0.62], ["O", 0.9726, 0.5293, 0.5142], ["O", 0.7788, 0.4153, 0.96], ["O", 0.0436, 0.7535, 0.6607], ["Ga", 0.7933, 0.5172, 0.7265], ["O", 0.6216, 0.2003, 0.7087], ["O", 0.0199, 0.9284, 0.492], ["O", 0.3044, 0.0877, 0.8774], ["O", 0.5264, 0.3721, 0.7759], ["Ga", 0.1119, 0.4327, 0.8379], ["Al", 0.6008, 0.0058, 0.8434], ["Al", 0.1992, 0.1414, 0.9202], ["O", 0.6134, 0.9902, 0.9], ["O", 0.2391, 0.148, 0.6485], ["Al", 0.7579, 0.1701, 0.8367], ["O", 0.5823, 0.0218, 0.5663], ["O", 0.3363, 0.268, 0.4961], ["O", 0.1502, 0.1454, 0.9785], ["Al", 0.404, 0.029, 0.7764], ["O", 0.4729, 0.9587, 0.6482], ["O", 0.8308, 0.3688, 0.7114], ["O", 0.1597, 0.9614, 0.6155]]}, "structure_after_r2scan": {"lattice_angstrom": [[11.361, 0.0, 0.0], [0.0, 11.361, 0.0], [0.0, 0.0, 31.36]], "sites_fractional": [["Ge", 0.0325, 0.0244, 0.4507], ["Ge", 0.2399, 0.231, 0.4522], ["Ge", 0.0099, 0.5331, 0.4567], ["Ge", 0.234, 0.7319, 0.4514], ["Ge", 0.5093, 0.0218, 0.4481], ["Ge", 0.7109, 0.2347, 0.4548], ["Ge", 0.5227, 0.5214, 0.4521], ["Ge", 0.736, 0.7337, 0.4489], ["Ge", 0.1241, 0.3812, 0.4139], ["Ge", 0.3733, 0.1302, 0.4038], ["Ge", 0.1322, 0.8804, 0.4065], ["Ge", 0.3712, 0.6194, 0.4078], ["Ge", 0.6196, 0.3752, 0.4061], ["Ge", 0.8718, 0.1308, 0.4138], ["Ge", 0.6231, 0.8773, 0.4078], ["Ge", 0.8769, 0.6287, 0.4056], ["Ge", 0.998, 0.254, 0.3657], ["Ge", 0.254, 0.0002, 0.3602], ["Ge", 0.004, 0.7539, 0.3619], ["Ge", 0.2476, 0.4953, 0.3628], ["Ge", 0.4993, 0.2529, 0.3601], ["Ge", 0.7533, 0.0024, 0.364], ["Ge", 0.4977, 0.75, 0.363], ["Ge", 0.7514, 0.4981, 0.3621], ["Ge", 0.125, 0.125, 0.317], ["Ge", 0.375, 0.375, 0.317], ["Ge", 0.125, 0.625, 0.317], ["Ge", 0.375, 0.875, 0.317], ["Ge", 0.625, 0.125, 0.317], ["Ge", 0.875, 0.375, 0.317], ["Ge", 0.625, 0.625, 0.317], ["Ge", 0.875, 0.875, 0.317], ["Ge", 0.0, 0.0, 0.2717], ["Ge", 0.25, 0.25, 0.2717], ["Ge", 0.0, 0.5, 0.2717], ["Ge", 0.25, 0.75, 0.2717], ["Ge", 0.5, 0.0, 0.2717], ["Ge", 0.75, 0.25, 0.2717], ["Ge", 0.5, 0.5, 0.2717], ["Ge", 0.75, 0.75, 0.2717], ["Ge", 0.125, 0.375, 0.2264], ["Ge", 0.375, 0.125, 0.2264], ["Ge", 0.125, 0.875, 0.2264], ["Ge", 0.375, 0.625, 0.2264], ["Ge", 0.625, 0.375, 0.2264], ["Ge", 0.875, 0.125, 0.2264], ["Ge", 0.625, 0.875, 0.2264], ["Ge", 0.875, 0.625, 0.2264], ["Ge", 0.0, 0.25, 0.1811], ["Ge", 0.25, 0.0, 0.1811], ["Ge", 0.0, 0.75, 0.1811], ["Ge", 0.25, 0.5, 0.1811], ["Ge", 0.5, 0.25, 0.1811], ["Ge", 0.75, 0.0, 0.1811], ["Ge", 0.5, 0.75, 0.1811], ["Ge", 0.75, 0.5, 0.1811], ["Ge", 0.125, 0.125, 0.1359], ["Ge", 0.375, 0.375, 0.1359], ["Ge", 0.125, 0.625, 0.1359], ["Ge", 0.375, 0.875, 0.1359], ["Ge", 0.625, 0.125, 0.1359], ["Ge", 0.875, 0.375, 0.1359], ["Ge", 0.625, 0.625, 0.1359], ["Ge", 0.875, 0.875, 0.1359], ["Ge", 0.9986, 0.004, 0.0908], ["Ge", 0.2551, 0.2443, 0.0869], ["Ge", 0.9987, 0.4963, 0.091], ["Ge", 0.2545, 0.7504, 0.0913], ["Ge", 0.4969, 0.0037, 0.0879], ["Ge", 0.7496, 0.2515, 0.0896], ["Ge", 0.4937, 0.5006, 0.0896], ["Ge", 0.7539, 0.7457, 0.0934], ["Ge", 0.1221, 0.3724, 0.045], ["Ge", 0.3812, 0.1267, 0.0336], ["Ge", 0.1261, 0.8745, 0.0491], ["Ge", 0.3722, 0.6294, 0.0421], ["Ge", 0.612, 0.3679, 0.0457], ["Ge", 0.8829, 0.1342, 0.0433], ["Ge", 0.6299, 0.868, 0.0503], ["Ge", 0.8655, 0.6146, 0.0476], ["Ge", 0.018, 0.2458, 0.9931], ["Ge", 0.2225, 0.0056, 0.9968], ["Ge", 0.0037, 0.7383, 0.0115], ["Ge", 0.2185, 0.5216, 0.0019], ["Ge", 0.4939, 0.2778, 0.9869], ["Ge", 0.7355, 0.0143, 0.0092], ["Ge", 0.5284, 0.7335, 0.0032], ["Ge", 0.7203, 0.5072, 0.0041], ["O", 0.7505, 0.1888, 0.5859], ["O", 0.1457, 0.5738, 0.5782], ["O", 0.8109, 0.831, 0.6825], ["O", 0.0936, 0.7952, 0.7539], ["Al", 0.6661, 0.112, 0.9339], ["Al", 0.904, 0.8633, 0.522], ["O", 0.6509, 0.8134, 0.6089], ["Al", 0.3244, 0.4048, 0.9162], ["Al", 0.8142, 0.9372, 0.7795], ["O", 0.1328, 0.13, 0.4712], ["O", 0.8872, 0.6249, 0.7368], ["O", 0.2382, 0.2697, 0.9101], ["O", 0.7803, 0.9977, 0.9533], ["O", 0.5489, 0.5283, 0.8274], ["Ga", 0.708, 0.4914, 0.8335], ["Al", 0.1761, 0.2092, 0.7799], ["Al", 0.5356, 0.0583, 0.6826], ["O", 0.5727, 0.2578, 0.9364], ["O", 0.3795, 0.5575, 0.8931], ["O", 0.4407, 0.9987, 0.7255], ["Ga", 0.6087, 0.745, 0.7503], ["Al", 0.3719, 0.7953, 0.8114], ["Al", 0.5494, 0.286, 0.6679], ["Ga", 0.0485, 0.6313, 0.5385], ["Al", 0.2467, 0.9207, 0.8849], ["Al", 0.8839, 0.6975, 0.686], ["Al", 0.8752, 0.0812, 0.5824], ["Al", 0.4236, 0.8341, 0.518], ["Al", 0.7779, 0.3368, 0.6031], ["O", 0.8684, 0.1262, 0.8529], ["Ga", 0.0216, 0.7655, 0.8705], ["Al", 0.9767, 0.0088, 0.8557], ["O", 0.3297, 0.1525, 0.7997], ["O", 0.4047, 0.3286, 0.8676], ["O", 0.8394, 0.0491, 0.7379], ["Al", 0.2976, 0.2169, 0.8558], ["O", 0.0078, 0.7037, 0.8179], ["Al", 0.0009, 0.1162, 0.7341], ["O", 0.9486, 0.8364, 0.9746], ["O", 0.01, 0.0089, 0.6911], ["O", 0.7135, 0.0003, 0.8154], ["O", 0.6761, 0.9968, 0.673], ["O", 0.3897, 0.8297, 0.5747], ["Ga", 0.1548, 0.763, 0.7002], ["O", 0.5289, 0.1623, 0.6355], ["O", 0.1507, 0.5233, 0.8757], ["Al", 0.3506, 0.2402, 0.5491], ["O", 0.6815, 0.3426, 0.8569], ["Al", 0.1604, 0.1233, 0.593], ["Al", 0.1269, 0.649, 0.7797], ["O", 0.4707, 0.706, 0.7792], ["Al", 0.5943, 0.1608, 0.585], ["Al", 0.8959, 0.3251, 0.7953], ["O", 0.3182, 0.7131, 0.6806], ["O", 0.2274, 0.2961, 0.5802], ["Al", 0.0894, 0.5875, 0.9258], ["O", 0.8311, 0.1666, 0.6723], ["Ga", 0.7507, 0.2008, 0.7254], ["O", 0.0063, 0.2363, 0.7735], ["Ga", 0.2836, 0.5592, 0.6954], ["O", 0.2771, 0.8986, 0.7847], ["O", 0.1516, 0.7237, 0.9041], ["O", 0.4959, 0.4738, 0.5047], ["Ga", 0.9246, 0.3025, 0.6718], ["Al", 0.6927, 0.3562, 0.9174], ["O", 0.9418, 0.3438, 0.8521], ["O", 0.6197, 0.1031, 0.9892], ["Ga", 0.6655, 0.8995, 0.5573], ["Al", 0.852, 0.871, 0.9353], ["O", 0.9409, 0.6314, 0.9113], ["O", 0.042, 0.1108, 0.8943], ["O", 0.1191, 0.9146, 0.8497], ["Al", 0.2623, 0.65, 0.8699], ["O", 0.8038, 0.7758, 0.4966], ["O", 0.9577, 0.9539, 0.8012], ["O", 0.1109, 0.6521, 0.4769], ["O", 0.4715, 0.9325, 0.8128], ["O", 0.3174, 0.7452, 0.4972], ["O", 0.7669, 0.2387, 0.7837], ["O", 0.2481, 0.2905, 0.7389], ["O", 0.57, 0.7845, 0.5315], ["Ga", 0.4076, 0.9834, 0.5939], ["Al", 0.905, 0.5999, 0.7965], ["O", 0.7427, 0.8073, 0.7679], ["Ga", 0.6089, 0.3909, 0.5317], ["Ga", 0.1778, 0.4363, 0.6], ["O", 0.6154, 0.1181, 0.4715], ["O", 0.559, 0.7418, 0.8726], ["Al", 0.3921, 0.859, 0.6908], ["O", 0.508, 0.27, 0.5584], ["Al", 0.7876, 0.6355, 0.8991], ["Ga", 0.5289, 0.31, 0.8324], ["O", 0.9196, 0.8863, 0.8861], ["O", 0.9827, 0.7746, 0.5611], ["O", 0.5493, 0.7943, 0.6974], ["O", 0.9873, 0.2965, 0.9425], ["O", 0.2088, 0.4897, 0.9471], ["O", 0.6286, 0.5741, 0.7431], ["Al", 0.8456, 0.001, 0.6778], ["O", 0.659, 0.3754, 0.6455], ["O", 0.0929, 0.6263, 0.985], ["Ga", 0.2129, 0.2825, 0.681], ["O", 0.3797, 0.5045, 0.7376], ["O", 0.1819, 0.2928, 0.8274], ["O", 0.2208, 0.9683, 0.9411], ["O", 0.726, 0.3137, 0.5026], ["O", 0.5781, 0.1543, 0.8384], ["Al", 0.6668, 0.5269, 0.6265], ["O", 0.3097, 0.0951, 0.5697], ["O", 0.4299, 0.9652, 0.491], ["O", 0.2376, 0.9076, 0.6924], ["O", 0.4109, 0.3239, 0.6846], ["O", 0.2151, 0.4381, 0.6576], ["Al", 0.1501, 0.0101, 0.6675], ["O", 0.3995, 0.3883, 0.9671], ["O", 0.8854, 0.9675, 0.6216], ["O", 0.8022, 0.6219, 0.8422], ["O", 0.7396, 0.7688, 0.9246], ["O", 0.0138, 0.141, 0.5768], ["O", 0.1326, 0.0652, 0.7613], ["Al", 0.5251, 0.5961, 0.8783], ["Al", 0.4962, 0.5434, 0.7734], ["Ga", 0.5192, 0.7287, 0.588], ["O", 0.2572, 0.6635, 0.8125], ["O", 0.4996, 0.8174, 0.9581], ["O", 0.8142, 0.4631, 0.7884], ["Al", 0.1173, 0.9198, 0.7872], ["O", 0.8077, 0.9716, 0.5454], ["O", 0.1524, 0.6054, 0.7242], ["Al", 0.3915, 0.348, 0.7393], ["Al", 0.5938, 0.8307, 0.9147], ["O", 0.5339, 0.5931, 0.6147], ["Ga", 0.0088, 0.8566, 0.6142], ["O", 0.055, 0.2423, 0.6952], ["O", 0.6405, 0.6185, 0.4633], ["Al", 0.9262, 0.2249, 0.8947], ["O", 0.7077, 0.4537, 0.575], ["O", 0.6622, 0.5304, 0.8995], ["O", 0.7761, 0.2179, 0.9171], ["O", 0.6197, 0.6164, 0.985], ["O", 0.3335, 0.8023, 0.8676], ["O", 0.0411, 0.5053, 0.7924], ["Al", 0.6648, 0.8463, 0.6639], ["O", 0.7729, 0.5904, 0.6641], ["O", 0.9159, 0.3734, 0.621], ["O", 0.96, 0.5206, 0.5098], ["O", 0.7693, 0.4287, 0.9598], ["O", 0.0216, 0.7475, 0.6601], ["Ga", 0.7704, 0.5109, 0.7245], ["O", 0.5943, 0.1937, 0.7114], ["O", 0.0099, 0.9389, 0.4957], ["O", 0.2806, 0.073, 0.8779], ["O", 0.5007, 0.3642, 0.7779], ["Ga", 0.0865, 0.4183, 0.8399], ["Al", 0.578, 0.9978, 0.8427], ["Al", 0.1781, 0.1293, 0.9207], ["O", 0.6029, 0.9861, 0.8992], ["O", 0.2139, 0.1443, 0.6488], ["Al", 0.7347, 0.1532, 0.8281], ["O", 0.5586, 0.0197, 0.5683], ["O", 0.3233, 0.269, 0.4964], ["O", 0.135, 0.1365, 0.9792], ["Al", 0.378, 0.0162, 0.7775], ["O", 0.4465, 0.952, 0.6486], ["O", 0.8217, 0.3604, 0.7141], ["O", 0.1352, 0.9606, 0.6135]]}, "definitions": "The barrier for holes is the channel's valence edge less the insulator's, and that for electrons is the insulator's conduction edge less the channel's. By our own rule, the glass's valence edge passes over one filled level for every 20 anions, which in oxides usually puts it 0.2 to 0.7 eV under the highest, and with nitrogen can put it further. Its conduction edge passes over up to as many empty levels that are spread over fewer than ten atoms.", "run_times": ["r²SCAN and HSE06 on the channel's crystal in our DFT code (8 atoms): 44 s on 16 vCPUs (Intel Xeon).", "melt, quench and vibrations of the glass with PET-MAD, 6 runs (125 atoms): 1,809 to 3,033 s each on 4 vCPUs (AMD EPYC, Intel Xeon).", "r²SCAN relaxation of the glass in our DFT code, 6 runs (125 atoms): 130 to 569 s each on 16 vCPUs (AMD EPYC).", "levels of the glass in our DFT code, once with HSE06 and twice with dielectric-dependent PBE0, 6 runs (125 atoms): 205 to 572 s each on 16 vCPUs (AMD EPYC, Intel Xeon).", "melt and quench of the insulator on the channel with PET-MAD, 10 runs (254 atoms): 967 to 1,960 s each on 16 vCPUs (AMD EPYC, Intel Xeon).", "r²SCAN relaxation of the stack in our DFT code, 10 runs (254 atoms): 199 to 619 s each on 16 vCPUs (AMD EPYC, Intel Xeon)."]}